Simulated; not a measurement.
{"series": "Guests making the same hops into vacancies of amorphous Ta₄N₅, in which only the guest changes", "guest": "Sb", "host": "amorphous Ta₄N₅", "what": "One Sb atom on a site of Ta, hopping into a vacancy of that site's element beside it. A real glass needn't diffuse by vacancies, which can close up, above all when it's warm.", "method": "Plane-wave PAW DFT in our DFT code, in neutral cells at the host's own lattice, with a Gaussian smearing of 0.1 eV and no vibrational terms. r²SCAN relaxed the atoms to about 0.025 eV/Å, and ran climbing-image elastic bands to 0.06, at the one k-point (¼, ¼, ¼) and without the program's default test that a top has only one unstable direction. Its energies are single points with a search for lower electronic states, on a shifted 2×2×2 mesh, with a smooth cutoff centred on 510 eV, and are extrapolated to no smearing. PBEsol and RPBE have the same structures, scaled to the host's volume in that functional, with no relaxation or search of their own, so a very low barrier can come out negative. They start from r²SCAN's state, or for a foreign guest from V to Ni afresh, with a moment on it.", "search": "The learned potential PET-MAD-S 1.6 tried 24 random vacancies, each with up to three of its nearest like atoms. 24 stayed open at both ends of a hop with a barrier, and each took its easiest such hop. r²SCAN ran 12 of them for the host's own atom, and these are among those that it confirmed. So they aren't a fair sample of all its sites, and probably favour that atom over a guest. A guest starts from that atom's band. The potential also relaxed three bowed paths for it, and r²SCAN ran the lowest that went another way, if that was about as low. Other neighbours' hops, and the vacancy's way back round the guest, weren't tried.", "definitions": "The substitution energy is that of exchanging a host atom for the guest, with both elements as reservoirs. It and the binding count from any lower state to which the host relaxed once its atom was put back (host_settled_by_eV). A vacancy's formation energy is against its own element too. The binding is positive where the guest makes the vacancy cheaper to form. The barrier is the path's top over its start. The activation over the host's own atom is the guest's barrier, less that atom's on the same hop and less the binding. An element's reference is its crystal, relaxed in each functional: rhombohedral Sb; body-centred cubic Ta. A rate is (kT/h) exp(−barrier/kT), with that prefactor assumed, for a guest that is already at the start. It ignores the hop back, and so is no rate of diffusion. Neighbours lie within 0.45 Å of the sum of the two covalent radii. Charges and volumes are Bader's, and are null where the program warned of unstable basins at or beside the guest, and for Be, whose charges proved erratic. Moments are Hirshfeld's, and in a host that is otherwise no magnet a small one on the cell alone may be an artefact. atoms_near lists those within 3.6 Å of the guest, by their x, y and z from it in Å. band is at the one k-point, and gives each image's distance of the guest from its start in Å, and its energy in eV. Of the other bands, an unfinished one was usually stopped as too high, so its top is no saddle, and one to no well ends under 0.05 eV below its top. band's_warnings are the program's own codes. estimated_change_at_a_relaxed_volume_eV comes from the pressures and the bulk modulus, and isn't included in any value.", "lab_check": "This sort of host hasn't been checked. In metallic glasses, changes between guests in the main method's mean activation over the host's own atom missed those in measured activation energies of diffusion by 105% of their size.", "known_errors": "Sites differ, and one guest's barriers in one host scatter by a median 60% of their mean. A missed path leaves a barrier too high. Twice as many bowed paths from another seed moved 48 barriers by a mean of 0.000 eV (0.0% of their mean size). Going from the one k-point to the mesh moved 1309 barriers of voids and vacancies by a mean of 0.05 eV (5% of their mean size), and a 3×3×3 mesh then moved 16 voids' barriers by a mean of 0.02 eV (1% of their mean size). VASP's r²SCAN, on the same structures, differed from 23 barriers by a mean of 0.005 eV (0.5% of their mean size). The test of a top's order left 13 voids' barriers unchanged, 12 of them in metallic glasses. Three more, in trial cells of nitrides, gave no comparison, as the repeat found a lower start. No larger cell was tried.", "the_host": {"cells": "3 periodic cells with no surface, chosen from four or five for a low energy and no strong Bragg peak, though so small a cell can be partly ordered or demixed. Learned potentials quenched them from the melt (NEP89, under 1 GPa, at about 600 K/ps), with springs to keep hot anions from pairing. The learned PET-MAD-S 1.6 annealed each briefly and kept whichever of 330 or more local disturbances, swaps of unlike atoms among them, lowered it, and r²SCAN relaxed it to about zero stress. Such a glass can still settle further, and a deposited film can be more porous, less pure or crystalline.", "atoms_in_a_cell": {"N": 65, "Ta": 52}, "in_r²SCAN_without_spin": {"density_g_cm3": 12.26, "one_cell's_rough_bulk_modulus_GPa": 240, "states_at_the_Fermi_level_per_eV_and_atom": 0.22, "mean_Bader_charges_e": {"N": -1.66, "Ta": 2.08}}}, "over_the_hops": {"on_Ta_sites": {"substitution_energy_eV": {"count": 4, "mean": {"r²SCAN": 3.92, "PBEsol": 3.88, "RPBE": 3.69}, "r²SCAN's_range": [2.93, 5.13], "r²SCAN's_standard_error": 0.58, "methods'_agreement_beyond_0.05_eV": {"on_each_member's_sign": {"agree": 4, "disagree": 0}, "on_each_pair's_order": {"agree": 5, "disagree": 0, "too_close_to_tell": 1}}}, "activation_over_the_host's_own_atom_eV": {"count": 3, "mean": {"r²SCAN": -0.24, "PBEsol": -0.43, "RPBE": -0.43}, "r²SCAN's_range": [1.52], "r²SCAN's_standard_error": 0.88, "methods'_agreement_beyond_0.05_eV": {"on_each_member's_sign": {"agree": 3, "disagree": 0}, "on_each_pair's_order": {"agree": 2, "disagree": 1}}}}}, "hops": [{"hop": 1, "cell": 1, "between_sites_of": "Ta", "substitution_energy_eV": {"r²SCAN": 4.69, "PBEsol": 4.73, "RPBE": 4.42}, "activation_over_the_host's_own_atom_eV": {"r²SCAN": -1.02, "PBEsol": -1.54, "RPBE": -1.16}, "barrier_of_the_host's_own_atom_eV": {"r²SCAN": 1.34, "PBEsol": 1.49, "RPBE": 1.34}, "vacancy's_formation_energy_with_no_guest_eV": {"PBEsol": 1.95, "RPBE": 0.97}, "in_r²SCAN": {"with_no_vacancy": {"distance_from_the_site_Å": 0.3, "neighbours": {"N": {"count": 3, "shortest_Å": 2.05, "mean_Å": 2.06}, "Ta": {"count": 6, "shortest_Å": 2.85, "mean_Å": 3.1}}, "charge_e": 1.56, "volume_Å³": 15.2, "moment_μB": 0.0}, "at_the_start": {"neighbours": {"N": {"count": 5, "shortest_Å": 2.04, "mean_Å": 2.27}, "Ta": {"count": 5, "shortest_Å": 3.09, "mean_Å": 3.28}}, "charge_e": 1.81, "volume_Å³": 15.5, "moment_μB": 0.0, "atoms_near": "N -1.17 1.45 -0.83; N -0.06 -1.30 1.74; N 0.53 1.43 1.56; N -0.80 -2.16 -0.78; N 1.85 1.38 -1.02; N 2.12 -1.60 -0.88; N 0.03 -0.40 -3.06; Ta 0.74 -2.97 0.43; Ta 0.99 0.11 3.08; Ta 0.24 2.89 -1.44; Ta 2.28 2.26 0.86; Ta -1.56 1.15 -2.94; N -2.90 -0.13 2.05"}, "at_the_top": {"neighbours": {"N": {"count": 5, "shortest_Å": 2.02, "mean_Å": 2.28}, "Ta": {"count": 5, "shortest_Å": 3.13, "mean_Å": 3.33}}, "charge_e": 1.77, "volume_Å³": 16.2, "moment_μB": 0.0, "atoms_near": "N -0.15 1.55 -1.29; N 0.91 -1.38 1.44; N 1.39 1.35 1.17; N 0.19 -2.13 -1.15; N -1.83 -0.18 1.67; Ta -0.85 -1.56 2.58; N -2.60 -1.81 -0.22; N -1.26 2.71 1.17; Ta 1.70 -2.82 0.11; Ta -1.26 1.47 2.72; Ta 1.99 0.08 2.69; N -3.09 1.43 -0.51; N -1.98 -0.48 -2.80; N 2.85 1.40 -1.46; Ta -1.74 2.86 -1.14; Ta -0.60 1.18 -3.33"}, "moving_most_across_the_top": "N, 2.5 Å from the guest", "at_the_end": {"neighbours": {"N": {"count": 4, "shortest_Å": 2.01, "mean_Å": 2.18}, "Ta": {"count": 6, "shortest_Å": 3.03, "mean_Å": 3.29}}, "charge_e": 1.59, "volume_Å³": 16.8, "moment_μB": 0.0}, "jump_Å": 1.08, "neighbours_left_behind": 4, "other_atoms_that_moved_over_1_Å": ["N 1.1"], "band": [[0.0, 0.0], [0.3, 0.18], [0.8, 0.2], [1.0, 0.31], [1.1, 0.15], [1.1, -0.06], [1.1, -0.05], [1.1, -0.12]], "moved_with_spin": false, "rise_in_the_cell's_pressure_from_start_to_top_GPa": -0.04, "estimated_change_at_a_relaxed_volume_eV": {"barrier": 0.0}}, "notes_on_the_results": {"doubts": ["At the end, a host atom lies over 1 Å from its place in the hop of the host's own atom."]}}, {"hop": 2, "cell": 1, "between_sites_of": "Ta", "no_binding": "The guest's places with and without the vacancy are 1.9 Å apart, so the difference between two sites would count as binding.", "doubts": ["At the start, the guest lies over 1 Å from its place in the hop of the host's own atom."], "substitution_energy_eV": {"r²SCAN": 2.93, "PBEsol": 3.08, "RPBE": 2.76}, "barrier_of_the_host's_own_atom_eV": {"r²SCAN": 0.24, "PBEsol": 0.23, "RPBE": 0.36}, "vacancy's_formation_energy_with_no_guest_eV": {"r²SCAN": 3.36, "PBEsol": 3.97, "RPBE": 2.84}, "host_settled_by_eV": {"r²SCAN": 0.04}, "in_r²SCAN": {"with_no_vacancy": {"distance_from_the_site_Å": 0.8, "neighbours": {"N": {"count": 2, "shortest_Å": 2.13, "mean_Å": 2.22}, "Ta": {"count": 7, "shortest_Å": 2.69, "mean_Å": 3.08}}, "charge_e": 0.21, "volume_Å³": 21.8, "moment_μB": 0.0}, "at_the_start": {"neighbours": {"N": {"count": 4, "shortest_Å": 2.02, "mean_Å": 2.11}, "Ta": {"count": 5, "shortest_Å": 2.85, "mean_Å": 3.26}}, "charge_e": 1.69, "volume_Å³": 16.7, "moment_μB": 0.0, "atoms_near": "N 0.79 -1.49 -1.10; N -0.15 -0.37 2.01; N 1.79 1.04 0.62; N -2.05 -0.63 -0.61; Ta -2.09 1.77 -0.77; N -0.95 0.91 -2.80; Ta 1.22 1.14 2.64; Ta -1.96 -0.84 -2.62; N 2.84 -1.53 1.12; Ta -1.86 0.60 2.85; Ta 2.34 -1.36 -2.20; N -0.50 2.19 2.74; N 0.04 -3.48 0.84"}, "at_the_top": {"neighbours": {"N": {"count": 3, "shortest_Å": 2.12, "mean_Å": 2.15}, "Ta": {"count": 4, "shortest_Å": 3.15, "mean_Å": 3.35}}, "charge_e": 1.65, "volume_Å³": 19.3, "moment_μB": 0.0, "atoms_near": "N -0.51 0.18 2.05; N 0.71 -1.41 -1.44; N 1.41 1.59 0.55; N -2.42 0.49 -0.84; N 2.38 -0.89 0.99; N -0.31 -2.88 0.69; Ta 0.83 1.71 2.51; Ta 3.24 0.80 0.21; Ta -0.56 -3.15 -1.32; Ta 2.16 -0.99 -2.53"}, "moving_most_across_the_top": "the guest", "at_the_end": {"neighbours": {"N": {"count": 4, "shortest_Å": 2.07, "mean_Å": 2.16}, "Ta": {"count": 4, "shortest_Å": 3.14, "mean_Å": 3.31}}, "charge_e": 1.85, "volume_Å³": 17.3, "moment_μB": 0.0}, "jump_Å": 1.48, "neighbours_left_behind": 5, "other_atoms_that_moved_over_1_Å": [], "band": [[0.0, 0.0], [0.1, 0.03], [0.1, 0.07], [0.1, 0.12], [0.2, 0.22], [0.2, 0.43], [0.5, 0.7], [0.7, 0.83], [1.0, 0.66], [1.3, 0.35], [1.5, 0.22]], "moved_with_spin": false, "rise_in_the_cell's_pressure_from_start_to_top_GPa": 0.87, "estimated_change_at_a_relaxed_volume_eV": {"barrier": -0.03}}, "notes_on_the_results": {"doubts": ["At the end, a host atom lies over 1 Å from its place in the hop of the host's own atom."]}}, {"hop": 3, "cell": 3, "between_sites_of": "Ta", "doubts": ["Some of these results are doubtful; see the notes after them."], "substitution_energy_eV": {"r²SCAN": 5.13, "PBEsol": 4.85, "RPBE": 4.84}, "activation_over_the_host's_own_atom_eV": {"RPBE": -1.35}, "barrier_of_the_host's_own_atom_eV": {"r²SCAN": 0.69, "PBEsol": 0.67, "RPBE": 0.8}, "vacancy's_formation_energy_with_no_guest_eV": {"r²SCAN": 1.88, "PBEsol": 2.37, "RPBE": 1.44}, "in_r²SCAN": {"with_no_vacancy": {"distance_from_the_site_Å": 0.2, "neighbours": {"N": {"count": 5, "shortest_Å": 2.02, "mean_Å": 2.22}, "Ta": {"count": 6, "shortest_Å": 2.67, "mean_Å": 3.03}}, "charge_e": 1.61, "volume_Å³": 14.2, "moment_μB": 0.0}, "at_the_start": {"neighbours": {"N": {"count": 4, "shortest_Å": 1.98, "mean_Å": 2.13}, "Ta": {"count": 6, "shortest_Å": 2.79, "mean_Å": 3.15}}, "charge_e": 1.77, "volume_Å³": 14.9, "moment_μB": 0.0, "atoms_near": "N 1.25 0.12 -1.54; N 0.14 1.40 1.41; N 1.17 -0.95 1.49; N -1.19 1.55 -1.42; N -0.90 -2.40 0.12; Ta -2.44 -1.19 0.65; Ta 0.67 0.14 3.05; Ta -2.81 1.40 -0.22; Ta 0.09 0.95 -3.01; Ta 0.35 -2.71 1.63; N -2.65 0.66 1.82; N 2.77 2.02 0.37; Ta 2.08 -1.46 -2.38; Ta -1.41 2.14 2.49"}, "at_the_top": {"neighbours": {"N": {"count": 4, "shortest_Å": 2.02, "mean_Å": 2.2}, "Ta": {"count": 6, "shortest_Å": 3.03, "mean_Å": 3.18}}, "charge_e": 1.59, "volume_Å³": 17.1, "moment_μB": 0.0, "atoms_near": "N -0.07 1.32 1.53; N 0.96 -1.01 1.68; N 1.37 0.55 -1.62; N -1.32 1.55 -1.25; N -1.15 -2.40 0.35; Ta -2.66 -1.22 0.80; Ta -0.08 1.11 -2.89; Ta 1.89 -1.25 -2.24; Ta 0.43 0.11 3.19; N 2.55 1.96 0.51; Ta -2.96 1.39 -0.07; Ta 0.14 -2.75 1.80; N 3.08 -1.40 -0.64; N -2.83 0.62 1.94; N 0.12 -1.05 -3.38"}, "moving_most_across_the_top": "N, 2.2 Å from the guest", "at_the_end": {"neighbours": {"N": {"count": 5, "shortest_Å": 1.95, "mean_Å": 2.07}, "Ta": {"count": 6, "shortest_Å": 3.17, "mean_Å": 3.32}}, "charge_e": 2.47, "volume_Å³": 12.2, "moment_μB": 0.0}, "jump_Å": 1.85, "neighbours_left_behind": 4, "other_atoms_that_moved_over_1_Å": [], "band": [[0.0, 0.0], [0.3, 0.23], [0.2, -0.75], [0.6, -0.22], [1.3, -0.48], [1.6, -0.02], [1.9, 0.08]], "band's_warnings": ["neb_end_point"], "moved_with_spin": false, "rise_in_the_cell's_pressure_from_start_to_top_GPa": -0.33, "estimated_change_at_a_relaxed_volume_eV": {"barrier": 0.01}}, "notes_on_the_results": {"doubts": ["The motion across the top is chiefly that of other atoms, so the barrier of the hopping atom's own step may differ.", "Between its ends the band dips 0.8 eV below both, so the barrier isn't that of leaving the lowest state on the way."]}}, {"hop": 4, "cell": 3, "between_sites_of": "Ta", "substitution_energy_eV": {"r²SCAN": 2.93, "PBEsol": 2.86, "RPBE": 2.74}, "activation_over_the_host's_own_atom_eV": {"r²SCAN": 1.52, "PBEsol": 1.46, "RPBE": 1.23}, "barrier_of_the_host's_own_atom_eV": {"r²SCAN": 1.38, "PBEsol": 1.4, "RPBE": 1.28}, "vacancy's_formation_energy_with_no_guest_eV": {"r²SCAN": 1.38, "PBEsol": 1.85, "RPBE": 1.02}, "in_r²SCAN": {"with_no_vacancy": {"distance_from_the_site_Å": 0.9, "neighbours": {"N": {"count": 3, "shortest_Å": 2.09, "mean_Å": 2.35}, "Ta": {"count": 6, "shortest_Å": 2.67, "mean_Å": 3.11}}, "charge_e": 0.48, "volume_Å³": 21.7, "moment_μB": 0.0}, "at_the_start": {"neighbours": {"N": {"count": 4, "shortest_Å": 2.12, "mean_Å": 2.32}, "Ta": {"count": 6, "shortest_Å": 2.74, "mean_Å": 3.05}}, "charge_e": 0.83, "volume_Å³": 19.5, "moment_μB": 0.0, "atoms_near": "N 1.51 1.39 -0.51; N 1.84 -0.53 1.15; N 0.97 -0.91 -2.05; N -2.41 -0.66 0.05; Ta -1.44 -1.02 -2.10; Ta -2.17 0.86 1.47; N -0.70 0.32 2.86; Ta -1.43 -2.58 0.52; Ta 2.80 -0.39 -1.13; N -0.24 -2.17 2.13; Ta 2.70 1.41 1.34; N 0.12 -3.30 -0.65; N -1.30 2.74 1.50; Ta 1.14 -0.56 3.21; N -1.70 0.86 -2.94"}, "at_the_top": {"neighbours": {"N": {"count": 3, "shortest_Å": 2.01, "mean_Å": 2.1}, "Ta": {"count": 7, "shortest_Å": 2.77, "mean_Å": 3.18}}, "charge_e": 1.3, "volume_Å³": 17.9, "moment_μB": 0.0, "atoms_near": "N -1.16 -0.65 1.51; N 1.23 1.35 1.03; N -0.87 -1.49 -1.35; N -0.06 0.94 -2.54; Ta -2.62 -0.90 -0.06; Ta 1.84 1.59 -1.48; N 2.17 -0.44 -1.81; Ta 0.55 -1.16 -2.78; N 1.23 -2.36 1.60; Ta 0.40 1.45 2.88; N -1.38 2.08 2.07; N 1.53 -0.31 2.97; N 0.76 3.19 -0.87; N -3.00 1.42 -0.79; Ta -0.19 -1.62 3.00; Ta 2.96 0.51 1.72; Ta -2.05 0.90 -2.66"}, "moving_most_across_the_top": "the guest", "at_the_end": {"neighbours": {"N": {"count": 5, "shortest_Å": 2.08, "mean_Å": 2.25}, "Ta": {"count": 6, "shortest_Å": 2.89, "mean_Å": 3.17}}, "charge_e": 1.74, "volume_Å³": 15.7, "moment_μB": 0.0}, "jump_Å": 3.35, "neighbours_left_behind": 6, "other_atoms_that_moved_over_1_Å": [], "band": [[0.0, 0.0], [0.1, -0.04], [0.2, 0.12], [0.3, 0.14], [0.4, 0.26], [0.7, 0.65], [1.4, 1.4], [2.0, 2.03], [2.9, 0.87], [3.3, 0.23], [3.4, 0.2]], "band's_warnings": ["neb_end_point"], "other_bands'_tops_eV": ["2.15"], "moved_with_spin": false, "rise_in_the_cell's_pressure_from_start_to_top_GPa": 1.66, "estimated_change_at_a_relaxed_volume_eV": {"barrier": -0.13}}}], "run_times": ["r²SCAN relaxations and elastic bands in our DFT code, for a hop into a vacancy, 4 runs (116 atoms): 47 to 61 s each on one H200.", "searches for lower electronic states, and single points in r²SCAN, PBEsol and RPBE, in our DFT code, 5 runs (116 to 117 atoms): 42 to 170 s each on one H200.", "a search for paths on the learned potential PET-MAD-S 1.6, 4 runs (116 atoms): 461 to 633 s each on 4 vCPUs (Intel Xeon).", "r²SCAN relaxations and elastic bands in our DFT code, for a hop into a vacancy, 4 runs (116 atoms): 37 to 112 s each on one H100.", "searches for lower electronic states, and single points in r²SCAN, PBEsol and RPBE, in our DFT code, 11 runs (116 to 117 atoms): 41 to 126 s each on one H100.", "r²SCAN relaxations in our DFT code, of a guest on the host's site, 4 runs (117 atoms): 292 to 1,013 s each on 8 vCPUs (Intel Xeon).", "r²SCAN relaxation of an element's crystal in our DFT code, 2 runs (1 to 2 atoms): 11 to 18 s each on 8 vCPUs (AMD EPYC).", "PBEsol relaxation of an element's crystal in our DFT code, 2 runs (1 to 2 atoms): 8 to 12 s each on 8 vCPUs (AMD EPYC).", "RPBE relaxation of an element's crystal in our DFT code, 2 runs (1 to 2 atoms): 9 to 16 s each on 8 vCPUs (AMD EPYC)."]}